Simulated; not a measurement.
{"formula": "La2CoPtGe4", "space_group": "Amm2", "property": "magnetic moments under pressure", "method": {"name": "r²SCAN, from cells of slightly less and more volume with the shape and atoms relaxed, at 0 K", "program": "dft", "known_error": "In our tests of r²SCAN on three strongly magnetic metals, the net moment's fall with pressure was within 12% of the measured one in two of them, but three times too small in YFe₂, and in 29 crystals whose d ln m/d ln V was 1 or more, another meta-GGA found no magnetic order in half, and typically differed by a factor of two in the rest."}, "notes": ["The values leave out spin–orbit coupling."], "caution": "The crystal's structure or ground state is in some doubt; see the notes after the results.", "values": {"log_moment_slope_with_log_volume": 6.66, "hydrostatic_bulk_modulus_GPa": 95.4}, "structure": {"cell": {"a": 4.318, "b": 4.365, "c": 17.198}, "sites": [["La", "2a", 0, 0, 0], ["La", "2b", 0.5, 0, 0.2164], ["Co", "2a", 0, 0, 0.7885], ["Pt", "2b", 0.5, 0, 0.428], ["Ge", "2a", 0, 0, 0.352], ["Ge", "2a", 0, 0, 0.6527], ["Ge", "2b", 0.5, 0, 0.5711], ["Ge", "2b", 0.5, 0, 0.8521]], "relaxed_in": "r²SCAN", "starting_structure": "a guess, made by putting other elements into another crystal's structure, and relaxing or resizing it with learned potentials"}, "ground_state": {"method": "r²SCAN", "program": "dft", "energy_above_hull_meV_per_atom": 0, "magnetic_order": "antiferromagnetic"}, "notes_on_the_results": {"notes": ["With 2% less and more volume (steps of 0.02 in ln V), and the shape and atoms relaxed, in the same magnetic order, the pressure changes by +1.99 and −1.82 GPa, which is a bulk modulus of 95.4 GPa. Each 1% of volume changes a by 0.31%, b by 0.38% and c by 0.32%.", "The integral of the spin density's size, which is 0.18 μB per atom, changes by −15.01% when squeezed and by +11.64% when stretched, so d ln m/d ln V is 6.66.", "The remaining notes are on the crystal's structure and ground state.", "Only some starts reach its moments, and DFT often gives such a metal moments that the real one lacks, so this one's may not be real."]}, "run_times": {"this_property": ["r²SCAN relaxation in a fixed cell, 7 runs (16 atoms, 288 k-points, spin-polarised): from 2.7 min (3 steps) to 7.2 min (4 steps) on 16 vCPUs (AMD EPYC), summing to 29 min."]}}